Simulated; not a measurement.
{"material": "HfMo₂ on ZnO(000-1)", "family": "contacts to zinc oxide and gallium oxide", "design": {"semiconductor": "ZnO", "face": "(000-1)", "contact": "HfMo2"}, "name": "HfMo₂ on ZnO(000-1)", "semiconductor": "ZnO", "semiconductor_face": "(000-1)", "contact": "HfMo2", "contact_structure": "relaxed from COD 1522747", "contact_space_group": "Fd-3m", "spin": "none, so any magnetic order is left out", "terminating_element": null, "segregated_element": null, "method": "Periodic cells of alternating semiconductor and contact, each with two interfaces and its own orientation of the contact, which takes the strain. The learned potential PET-MAD chose each cell's endings and arrangement. Our DFT code then relaxed all but the semiconductor's middle in r²SCAN (PAW, 480 eV). A barrier joins r²SCAN's Fermi level to the bulk's HSE06 band edges through the electrostatic potential in that middle, with spin–orbit coupling in the valence edge. It is the named face's, and the interface energy is the mean of that face's and the opposite one's. The interface energy is against the bulk semiconductor and the strained contact, whose strain energy is the learned potential's, at the chemical potentials given, which are in the middle of any range that is left free, and against the pure element for any added atoms. That with no reservoir has each cell at the potentials that favour it least, of those that the two crystals allow. A relaxation has settled once its forces are under 0.12 eV/Å and the next step promises under 0.03 eV, or once they are under 0.35 eV/Å and two steps have gained under 0.03 eV.", "check_against_measurements": {"summary": "This method failed its comparison with measurements on such contacts. Against published electron barriers of 28 contacts on ZnO and β-Ga₂O₃, it was 0.57 eV off (root mean square), and 0.28 eV too low on average. The difference between two contacts was 0.75 eV off, which is worse than the 0.25 eV of predicting none, as it makes barriers vary with the metal far more than measured ones do. Compounds and interface energies are unchecked. That comparison came before the search was made to favour stoichiometric faces, and a rerun of most of its cases was still worse than predicting none. The calculated gaps of ZnO and β-Ga₂O₃ are only 2.50 and 4.19 eV, against a measured 3.35 (as quoted in Allen's thesis, University of Canterbury, 2008) and 4.88 (as quoted by Mock et al., Physical Review B 96, 245205, 2017), so hole barriers are probably too low. So these values are this method's, and aren't known to be a real contact's.", "properties": {}}, "notes": ["on this polar face the barrier is rough, as the potential's slope in the semiconductor's middle is followed in a straight line to the face", "every interface is clean and at 0 K; the search lets the outer 3 to 4 Å of each crystal mix, which for a reactive metal can take up most or all of the contact, as that may be only 11 Å thick", "the search is short and can miss the lowest arrangement, and the barriers have no image lowering or band bending", "the k-mesh is shifted to leave out the zone's centre, so states at a band's very edge aren't sampled; a negative barrier means that the Fermi level lies in the band, and its size is rough", "VASP supplied the band edges' small steps from the k-mesh to the true extrema, and the spin–orbit shift", "in choosing the cells, any more or less O than a stoichiometric face has was priced at whichever end of the semiconductor's range of chemical potentials favours it least", "the search could add or remove outer atoms, so the element that meets the contact needn't be the one that usually ends this face"], "caution": "Some of these results are doubtful; see the notes after them.", "electron_barrier_eV": 0.03, "hole_barrier_eV": 2.47, "hse06_band_gap_eV": 2.5, "interface_energy_J_per_m2": -3.65, "interface_energy_with_no_reservoir_J_per_m2": -1.46, "values_are": "means over the cells", "cells_without_a_result": 0, "barrier_standard_error_eV": 0.27, "barrier_standard_error_is": "from the 0.27 eV by which such a contact's cells usually scatter", "chemical_potentials_against_the_elements_eV": {"Zn": -1.64, "O": -1.64, "Hf": -0.25, "Mo": -0.13}, "cells": [{"contact_face": "(111)", "contact_strains_percent": [5.1, 5.1], "area_angstrom2": 27.3, "formula": "Hf10Mo13O28Zn24", "electron_barrier_eV": 0.03, "hole_barrier_eV": 2.47, "interface_energy_J_per_m2": -3.65, "rough_electron_barrier_at_the_opposite_face_eV": -0.34, "depth_of_the_deepest_atom_whose_bonding_differs_from_the_bulks_angstrom": 5.3, "k_mesh": [6, 6, 1], "largest_force_eV_per_angstrom": 0.2, "relaxation_settled": true, "thickest_mixed_layer_angstrom": 1.6, "contact_atoms": 23, "contact_atoms_over_3.6_angstrom_from_the_semiconductors": 11, "structure_from_the_learned_potential": {"lattice_angstrom": [[4.858, 2.805, 0.0], [-4.858, 2.805, 0.0], [-1.656, 2.399, 39.157]], "species": ["Mo", "Mo", "Mo", "Hf", "Mo", "Hf", "O", "O", "O", "O", "Hf", "O", "Zn", "O", "Zn", "Zn", "Zn", "Zn", "Zn", "O", "O", "O", "Zn", "Zn", "Zn", "O", "O", "O", "Zn", "Zn", "Zn", "O", "O", "O", "Zn", "Zn", "Zn", "O", "O", "O", "Zn", "Zn", "Zn", "O", "O", "O", "Zn", "Zn", "Zn", "O", "O", "O", "Zn", "Zn", "Zn", "O", "Hf", "O", "O", "O", "Hf", "Mo", "Hf", "Mo", "Mo", "Mo", "Hf", "Mo", "Hf", "Mo", "Mo", "Mo", "Hf", "Mo", "Hf"], "cartesian_positions_angstrom": [[1.85, 2.478, -14.322], [-0.604, 1.07, -14.175], [-0.602, 3.879, -14.164], [-3.062, 2.511, -12.783], [0.258, 2.603, -12.223], [3.331, 2.341, -11.437], [1.876, 3.894, -11.264], [1.792, 0.978, -11.06], [-0.589, 3.492, -10.519], [3.731, 3.378, -9.65], [-2.095, 2.326, -9.711], [1.146, 4.915, -8.549], [3.98, 2.621, -7.871], [-1.423, 3.255, -7.849], [0.629, 3.146, -7.994], [1.424, 0.994, -7.433], [-1.544, 2.799, -5.618], [-0.1, -0.005, -5.601], [1.649, 2.827, -5.544], [1.643, 0.9, -4.992], [-1.666, 0.999, -4.885], [0.023, 3.73, -4.925], [1.619, 0.935, -2.929], [-1.619, 0.935, -2.929], [0.0, 3.74, -2.929], [-1.619, 2.805, -2.296], [0.0, 0.0, -2.296], [1.619, 2.805, -2.296], [-1.619, 2.805, -0.316], [0.0, 0.0, -0.316], [1.619, 2.805, -0.316], [1.619, 0.935, 0.316], [-1.619, 0.935, 0.316], [0.0, 3.74, 0.316], [1.619, 0.935, 2.296], [-1.619, 0.935, 2.296], [0.0, 3.74, 2.296], [-1.619, 2.805, 2.929], [0.0, 0.0, 2.929], [1.619, 2.805, 2.929], [-1.605, 2.808, 4.903], [-0.009, -0.009, 4.898], [1.611, 2.797, 4.893], [1.617, 0.925, 5.529], [-1.631, 0.932, 5.532], [0.011, 3.741, 5.562], [3.184, 3.742, 7.483], [-3.244, 3.693, 7.477], [0.062, 3.76, 7.537], [-1.578, 2.82, 8.116], [4.812, 2.831, 8.158], [1.624, 2.74, 8.218], [-1.3, 2.836, 10.093], [4.281, 3.119, 10.076], [1.638, 1.98, 10.098], [0.269, 4.09, 10.697], [-3.232, 1.984, 11.893], [-4.38, 2.968, 13.262], [1.654, 3.272, 13.278], [-1.688, 2.738, 13.352], [0.12, 2.063, 14.027], [3.38, 2.042, 14.567], [-3.079, 2.063, 14.95], [-0.654, 0.664, 16.551], [1.787, 2.038, 16.536], [-0.62, 3.452, 16.567], [-3.065, 2.055, 18.135], [0.17, 2.059, 18.629], [3.41, 2.054, 19.15], [-1.452, 2.052, 20.737], [0.983, 0.648, 20.713], [0.982, 3.454, 20.718], [3.405, 2.057, 22.292], [-3.056, 2.063, 22.84], [0.176, 2.053, 23.282]]}, "structure_relaxed_in_r2scan": {"lattice_angstrom": [[4.858, 2.805, 0.0], [-4.858, 2.805, 0.0], [-2.193, 2.174, 38.844]], "species": ["Mo", "Mo", "Mo", "Hf", "Mo", "Hf", "O", "O", "O", "O", "Hf", "O", "Zn", "O", "Zn", "Zn", "Zn", "Zn", "Zn", "O", "O", "O", "Zn", "Zn", "Zn", "O", "O", "O", "Zn", "Zn", "Zn", "O", "O", "O", "Zn", "Zn", "Zn", "O", "O", "O", "Zn", "Zn", "Zn", "O", "O", "O", "Zn", "Zn", "Zn", "O", "O", "O", "Zn", "Zn", "Zn", "O", "Hf", "O", "O", "O", "Hf", "Mo", "Hf", "Mo", "Mo", "Mo", "Hf", "Mo", "Hf", "Mo", "Mo", "Mo", "Hf", "Mo", "Hf"], "cartesian_positions_angstrom": [[2.405, 2.444, -14.081], [-0.075, 1.051, -13.95], [-0.079, 3.839, -13.926], [-2.584, 2.503, -12.548], [0.784, 2.596, -11.928], [3.811, 2.323, -11.194], [2.346, 3.859, -11.019], [2.284, 0.946, -10.812], [-0.084, 3.462, -10.185], [4.161, 3.347, -9.367], [-1.708, 2.327, -9.466], [1.614, 4.898, -8.299], [3.255, 2.357, -7.618], [-1.03, 3.262, -7.674], [0.887, 3.191, -8.147], [0.619, 0.814, -7.764], [-1.557, 2.817, -5.697], [-0.065, 0.035, -5.562], [1.638, 2.777, -5.484], [1.658, 0.902, -4.929], [-1.678, 1.023, -4.875], [0.034, 3.748, -4.922], [1.619, 0.935, -2.929], [-1.619, 0.935, -2.929], [0.0, 3.74, -2.929], [-1.619, 2.805, -2.296], [0.0, 0.0, -2.296], [1.619, 2.805, -2.296], [-1.619, 2.805, -0.316], [0.0, 0.0, -0.316], [1.619, 2.805, -0.316], [1.619, 0.935, 0.316], [-1.619, 0.935, 0.316], [0.0, 3.74, 0.316], [1.619, 0.935, 2.296], [-1.619, 0.935, 2.296], [0.0, 3.74, 2.296], [-1.619, 2.805, 2.929], [0.0, 0.0, 2.929], [1.619, 2.805, 2.929], [-1.613, 2.811, 4.91], [-0.015, -0.005, 4.901], [1.606, 2.797, 4.906], [1.608, 0.922, 5.525], [-1.634, 0.936, 5.524], [0.004, 3.746, 5.549], [3.192, 3.755, 7.492], [-3.265, 3.686, 7.493], [0.035, 3.774, 7.538], [-1.591, 2.828, 8.102], [4.8, 2.836, 8.177], [1.608, 2.751, 8.131], [-1.387, 2.952, 10.095], [4.263, 3.104, 10.111], [1.714, 2.193, 10.054], [0.357, 3.944, 10.611], [-3.147, 1.75, 11.875], [-4.338, 2.718, 13.237], [1.704, 3.041, 13.28], [-1.643, 2.53, 13.326], [0.158, 1.819, 13.992], [3.426, 1.798, 14.5], [-3.047, 1.823, 14.934], [-0.634, 0.428, 16.53], [1.801, 1.799, 16.532], [-0.595, 3.222, 16.543], [-3.05, 1.822, 18.118], [0.189, 1.816, 18.616], [3.428, 1.822, 19.119], [-1.434, 1.818, 20.696], [0.995, 0.417, 20.673], [0.997, 3.217, 20.681], [3.425, 1.814, 22.248], [-3.039, 1.821, 22.766], [0.206, 1.819, 23.218]]}}], "notes_on_the_results": {"notes": ["in cell 1 one or more of the contact's atoms have at least four O neighbours, as in their oxide, which the mixed layer's thickness can miss; the barrier is that of this reacted interface", "in cell 1 the two interfaces together hold much more O than the semiconductor's formula gives, as the search could add and remove atoms; a real contact with less O to draw on could have another barrier", "at electron barriers under 0.37 eV the Fermi level is inside r²SCAN's own conduction band, whose electrons may hold the barrier up", "in its cell the two crystals have mixed, so the interface isn't abrupt: the barrier there is that of the mixed layer found, and not of the contact's own crystal and face, and the interface energy includes the heat of that reaction, as far as this thin cell and short search let it go", "the search could add or remove atoms at the chemical potentials given, as if from a reservoir, and the interface energy includes what that gained; had the two crystals been their only source, with pure elements left over, the same cells would give −1.46 J/m², or less if those elements reacted in turn"]}, "run_times": ["structure search with the learned potential PET-MAD (75 atoms): 337 s on 16 vCPUs (AMD EPYC).", "r²SCAN relaxation in our DFT code (75 atoms): 759 s on 16 vCPUs (Intel Xeon).", "r²SCAN single point in our DFT code (75 atoms): 372 s on 16 vCPUs (Intel Xeon)."]}